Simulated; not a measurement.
{"step": "CH3C(CH2)NCHCHNC(CH3)CH3* → CH3C(CH3)NCHCHN* + CH3CCH2*", "face": "NiAl(100)", "about": "Part of a network of reactions for the thermal atomic layer deposition of NiAl on itself. The slab was cut from the crystal at rev-vdW-DF2's lattice (a = 2.881 Å), and is 8.6 Å thick, with its lowest 57% of atoms held and Al outermost. In rev-vdW-DF2 its surface energy is 26% above that of the lowest face that was tried, (110), at chemical potentials midway between those of the film's equilibria with its two neighbouring solids. In rev-vdW-DF2's tests of this slab with Cl, CO and an adatom, a finer k-mesh than the energies' moved an energy of adsorption by up to 0.02 eV (1.4%), a wider cell (where the site was the same) by 0.007 eV (0.4%), and more held layers by 0.03 eV (1.9%), where the percentages are of those energies' mean size.", "method": "Plane-wave PAW DFT in our DFT code. rev-vdW-DF2 made the structures and vibrations, from starts that learned potentials proposed, and r²SCAN+rVV10, optB88-vdW and RPBE are single points on those structures. optB88-vdW is close kin to rev-vdW-DF2, so their agreement shows little, and RPBE has no dispersion, so it binds large fragments too weakly. A star marks what is adsorbed. Each fragment is alone in its cell on a clean face, where a film that grows is crowded and rough. Energies are electronic, with no zero-point energy unless they say so. The slab is Al72Ni54, with its lowest 72 atoms held, in a cell of 1.49 nm² by 27.5 Å, with a dipole correction. Its k-mesh is 2×2 shifted for structures and 3×3 shifted for energies, which are extrapolated from a Gaussian smearing of 0.2 eV. Each energy had a search for lower electronic states. rev-vdW-DF2's also tested for a magnet, and the other methods have spin only where it found one. Wavenumbers are with the slab held still, so by the reduced mass the stretch of a bond to one of its atoms is too low, by up to about half where that atom is much the lighter. Reactants and products are each at their lowest found, and apart, from runs that aren't among those timed here. Atoms count as bonded within 1.22 times the sum of their covalent radii plus 0.1 Å, and hollows of different stacking aren't told apart.", "search": "The learned potential PET-MAD began 18 scans and 40 guesses with the bonds half made, and refined the lowest, which it also tried at 24 other places. Another learned potential climbed from 32 copies of the lowest tops. DFT tried 2 of the lowest paths, and a lower one may exist. Moves between sites and conformers are taken to be faster than the step. One calculator jumped between all these structures, which is the likely cause of any warning on its trajectory's energy.", "known_errors": ["Against 15 barriers of small molecules on Ru, Rh, Ir and NiAl, derived from measurements (three are those of functionals that match molecular beams, one of them RPBE), the mean absolute error was 0.41 eV (46% of the mean size) in rev-vdW-DF2, 0.50 (55%) in r²SCAN+rVV10, 0.35 (39%) in optB88-vdW and 0.16 (18%) in RPBE. On average rev-vdW-DF2 put the 7 from the gas 0.56 eV (77%) too low, the 5 splittings on the surface 0.29 eV (31%) too low and the 3 recombinations 0.28 eV (22%) too high. In rev-vdW-DF2, 29 differences between them of over 0.2 eV (0.87 on average) were 58% off, and 86% had the right sign. So rev-vdW-DF2 missed our pass mark (0.2 eV and 25%, with differences under 50% off and 85% right in sign). RPBE met it. Trends between faces are barely tested. No measured case had a halogen, a precursor or a large ligand, or was on Mo or a silicide.", "A random 162 steps were searched again on PET-MAD alone, about three times as hard and from another seed. In rev-vdW-DF2 its top was over 0.1 eV lower (about 14% of a typical barrier) in 24, and that much higher in 11. Only 10 of the lower ones were converged saddles that lead to the products, and those were at most 0.5 eV lower.", "As a test of the program alone, VASP made r²SCAN+rVV10 single points on the same structures for 1099 steps of smaller fragments without spin. Its barriers differed from our DFT code's by a mean 0.004 eV (0.6% of their mean size), and by at most 0.03."], "outcome": "The top is a saddle that was converged on DFT's forces, with a negative curvature along its mode. DFT relaxations from its two sides gave the structures before and after it. Those could stop at 0.05 eV/Å, so either may be a shelf and no true minimum.", "top_above_the_reactants_eV": {"rev-vdW-DF2": 0.8, "r²SCAN+rVV10": 0.81, "optB88-vdW": 0.74, "RPBE": 0.72, "range": "0.09 eV, 12% of their mean size (0.07 eV without RPBE)"}, "reaction_energy_eV": {"rev-vdW-DF2": -0.02, "r²SCAN+rVV10": -0.02, "optB88-vdW": -0.02, "RPBE": -0.25, "range": "0.23 eV, of values near zero (0.00 eV without RPBE)", "signs": "too near zero to tell"}, "rates": {"about": "By transition-state theory, at kT/h over the highest in free energy of the top and the two sides, with no tunnelling, diffusion or count of equivalent paths. Where two fragments meet, a constant is per site, and is to be multiplied by both coverages. The adsorbate's atoms vibrate harmonically on a rigid slab, with imaginary modes and those under 50 cm⁻¹ raised to that, which understates the entropy of what is loosely bound.", "°C": [200, 300, 400], "forward": {"rev-vdW-DF2_zero_point_change_to_the_top_eV": -0.1, "rev-vdW-DF2_prefactor_over_the_top_at_300_°C_per_s": "2.8e+13", "log10_rate_constant_per_s": {"rev-vdW-DF2": [5.9, 7.3, 8.3], "r²SCAN+rVV10": [5.8, 7.2, 8.2], "optB88-vdW": [6.5, 7.8, 8.7], "RPBE": [6.8, 8.0, 8.9], "range": [1.0, 0.8, 0.7], "range_without_RPBE": [0.7, 0.6, 0.5]}}, "backward": {"rev-vdW-DF2_zero_point_change_to_the_top_eV": 0.0, "rev-vdW-DF2_prefactor_over_the_top_at_300_°C_per_s": "4.5e+12", "log10_rate_constant_per_s": {"rev-vdW-DF2": [4.0, 5.5, 6.6], "r²SCAN+rVV10": [3.9, 5.4, 6.5], "optB88-vdW": [4.5, 6.0, 7.0], "RPBE": [2.3, 4.1, 5.4], "range": [2.2, 1.9, 1.6], "range_without_RPBE": [0.6, 0.6, 0.5]}}}, "in_rev-vdW-DF2": {"apart": {"CH3C(CH2)NCHCHNC(CH3)CH3*": "C to 1 Al (×3); N to 2 Al (×2)", "CH3CCH2*": "C to 2 Al (×2)", "CH3C(CH3)NCHCHN*": "C to 1 Al (×2); N to 1 Al; N to 2 Al"}, "along_the_path": {"before": {"eV_against_the_top_on_the_structures_mesh": -0.78, "parting_C4–N9_Å": 1.55, "bonded": "C to 1 Al (×3); N to 2 Al (×2)"}, "top": {"eV_against_the_top_on_the_structures_mesh": 0.0, "parting_C4–N9_Å": 2.5, "bonded": "C to 1 Al (×3); N to 2 Al (×2)"}, "after": {"eV_against_the_top_on_the_structures_mesh": -0.1, "parting_C4–N9_Å": 3.09, "bonded": "C to 1 Al (×3); N to 2 Al (×2)"}}, "at_the_top": {"bonds_to_the_slab_Å": {"C1–Al(s)": [2.06], "C4–Al(s)": [2.02], "N9–Al(s)": [1.88, 1.91], "N14–Al(s)": [1.96, 2.22], "C15–Al(s)": [2.1]}, "own_bonds_Å": {"C1–C4": 1.45, "C4–C5": 1.49, "N9–C10": 1.38, "C10–C12": 1.37, "C12–N14": 1.42, "N14–C15": 1.53, "C15–C16": 1.53, "C15–C20": 1.53}, "bader_charge_e": -3.93, "bader_charges_e": {"C1": -0.58, "C4": -0.56, "C5": 0.03, "N9": -1.68, "C10": 0.37, "C12": 0.27, "N14": -1.46, "C15": -0.28, "C16": 0.01, "C20": 0.01}, "work_function_eV": {"clean": 4.24, "with_it": 3.78}, "largest_move_of_a_slab_atom_Å": 0.29, "wavenumbers_cm-1": "167i 91 113 133 156 161 185 216 224 226 232 249 258 287 310 314 368 399 417 443 493 521 523 550 606 718 746 837 841 869 885 900 908 961 968 993 1027 1080 1099 1118 1121 1130 1186 1197 1325 1336 1345 1346 1359 1384 1395 1413 1418 1427 1443 1499 2786 2791 2883 2889 2900 2937 2941 2942 2974 2986 2987 3009 3069", "structure_Å": "C1 0.00 0.00 2.02; H2 0.69 0.13 2.87; H3 -0.79 0.79 2.07; C4 -0.63 -1.31 1.91; C5 -0.81 -2.16 3.12; H6 0.01 -2.06 3.85; H7 -1.73 -1.79 3.62; H8 -0.97 -3.22 2.89; N9 1.45 -2.58 1.35; C10 2.04 -3.17 2.45; H11 2.53 -2.55 3.21; C12 2.02 -4.53 2.60; H13 2.44 -5.01 3.49; N14 1.49 -5.33 1.56; C15 0.82 -6.64 1.95; C16 -0.45 -6.35 2.73; H17 -1.17 -5.71 2.17; H18 -0.23 -5.79 3.67; H19 -0.99 -7.27 3.00; C20 1.74 -7.48 2.84; H21 2.73 -7.63 2.39; H22 1.89 -7.03 3.84; H23 1.30 -8.48 3.01; Al(s) 0.51 0.50 0.09; Al(s) -1.49 -1.57 0.10; Al(s) 2.41 -1.68 0.00; Al(s) 0.61 -3.83 0.17; Al(s) 2.57 -5.66 -0.04; Al(s) 0.48 -7.61 0.11"}}, "notes": ["Whatever has over nine atoms other than H is in a wider cell than the rest. Each energy is taken against its own cell's clean slab."], "run_times": ["a search for a fragment's poses with the learned potential PET-MAD (149 atoms): 2,140 s on 16 vCPUs (Intel Xeon).", "a search for a step's saddles with the learned potential PET-MAD (149 atoms): 806 s on 16 vCPUs (AMD EPYC).", "rev-vdW-DF2 search for a saddle and its ends in our DFT code, with the learned potential PET-MAD choosing the steps (149 atoms): 956 s on 16 vCPUs (AMD EPYC).", "rev-vdW-DF2 relaxation of a slab in our DFT code (126 atoms): 69 s on 16 vCPUs (Intel Xeon).", "rev-vdW-DF2 single point on a slab in our DFT code, with a search for lower electronic states, 2 runs (126 atoms): 41 to 721 s each on 16 vCPUs (AMD EPYC).", "r²SCAN+rVV10 single point on a slab in our DFT code, with a search for lower electronic states, 2 runs (126 to 149 atoms): 311 to 756 s each on 16 vCPUs (Intel Xeon).", "optB88-vdW single point on a slab in our DFT code, with a search for lower electronic states, 2 runs (126 to 149 atoms): 128 to 259 s each on 16 vCPUs (Intel Xeon).", "RPBE single point on a slab in our DFT code, with a search for lower electronic states, 2 runs (126 to 149 atoms): 96 to 196 s each on 16 vCPUs (Intel Xeon).", "searches for saddles and their ends with a learned potential, and not DFT (149 atoms): 19 s on one shared H100.", "a run of our DFT code that needed more memory (149 atoms): 642 s on 16 vCPUs (AMD EPYC).", "rev-vdW-DF2 single point on a slab in our DFT code, with a search for lower electronic states (149 atoms): 332 s on 32 vCPUs (AMD EPYC).", "rev-vdW-DF2 force constants of an adsorbate by finite differences in our DFT code, 4 runs (149 atoms): 1,001 to 3,603 s each on 16 vCPUs (AMD EPYC, Intel Xeon)."]}